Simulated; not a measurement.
{"formula": "Y3Co2", "space_group": "Cmmm", "property": "altermagnetism and spin splitting", "method": {"name": "r²SCAN", "program": "dft", "known_error": "Its classing of a given order agreed with a second analysis for all 137 antiferromagnets in our tests, so it is as sure as the calculated order and structure."}, "notes": ["The remaining notes are on the crystal's structure and ground state.", "r²SCAN puts the magnetic metals Cr, Fe and Co too low in energy beside many of their compounds, so one that has been made can seem unstable, most of all where that element is among its competing phases.", "r²SCAN can give a metal moments that are too large, or that the real one lacks, and can choose the wrong order."], "values": {"is_altermagnet": false, "largest_spin_moment_within_a_sphere_μB": 1.44}, "structure": {"cell": {"a": 3.888, "b": 14.644, "c": 4.122}, "sites": [["Y", "2a", 0, 0, 0], ["Y", "4j", 0, 0.3516, 0.5], ["Co", "4i", 0, 0.2117, 0]], "relaxed_in": "r²SCAN", "starting_structure": "a calculated one from the Alexandria database"}, "ground_state": {"method": "r²SCAN", "program": "dft", "energy_above_hull_meV_per_atom": 42, "magnetic_order": "antiferromagnetic"}, "notes_on_the_results": {"notes": ["In the calculated order, spins are parallel out to 3.89 Å, and opposed in all of the Co–Co pairs at 4.12 Å and in all at 4.69 Å. The real crystal's pattern can be another.", "It isn't an altermagnet, since a translation takes one spin's atoms to the other's, which makes the two spins' bands the same at every k-point. None of the orders that were searched is one."]}}